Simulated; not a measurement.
{"title": "H₂O breaking the Si–N back bond (to *N) of (*N)₂(*NH)Si(NH₂), on amorphous Si₃N₄ with 4.3 NH₂ and 4.3 NH per nm², at site 2", "sort": "cleavage of a back bond", "process": "chemical etching, by neutral molecules or atoms in a vacuum, with no ions, light or solvent", "equation": "(*N)₂(*NH)Si(NH₂) + H₂O(g) → (*N)(*NH)Si(NH₂)(OH) + *NH", "notation": "A star marks an atom that is bound to the rest of the solid, a dot a dangling bond, and (g) one molecule or atom in the gas.", "surface": "amorphous Si₃N₄ with 4.3 NH₂ and 4.3 NH per nm². The values are those of this slab's site 2 alone, and a glass's other sites can differ widely, even with the same formula.", "molecules": ["H₂O, water"], "series": [{"series": "A molecule breaks one of a surface atom's bonds (the proton's relay: none; the surface: amorphous Si₃N₄ with 4.3 NH₂ and 4.3 NH per nm²; the site: 2; the bond: to *N (a back bond); the atom's end groups: (NH₂); the atom's bonds to the solid: 3)", "what_changes": "the etchant", "here": "H₂O"}, {"series": "A molecule breaks one of a surface atom's bonds (the etchant: H₂O; the proton's relay: none; the surface: amorphous Si₃N₄ with 4.3 NH₂ and 4.3 NH per nm²; the site: 2; the atom's end groups: (NH₂); the atom's bonds to the solid: 3; the kind of bond: one to the solid)", "what_changes": "the bond", "here": "to *N (a back bond)"}, {"series": "A molecule breaks one of a surface atom's bonds (the etchant: H₂O; the proton's relay: none; the surface: amorphous Si₃N₄ with 4.3 NH₂ and 4.3 NH per nm²; the site: 2; the bond: to *N (a back bond); the atom's bonds to the solid: 3)", "what_changes": "the atom's end groups", "here": "(NH₂)"}, {"series": "A molecule breaks one of a surface atom's bonds (the etchant: H₂O; the proton's relay: none; the atom's end groups: (NH₂); the atom's bonds to the solid: 3; the kind of bond: one to the solid)", "what_changes": "the surface and its site, and where an atom has unlike bonds the one that breaks", "here": "amorphous Si₃N₄ with 4.3 NH₂ and 4.3 NH per nm²; site 2; (*N)₂(*NH)Si(NH₂); bond to *N (a back bond)"}], "method": {"slab": "The slab was cut from a glass that learned NEP potentials quenched from the melt, and that r²SCAN+rVV10 relaxed to zero stress. Its lower part is held, and the cut bonds there are capped with H. The learned PET-MAD-S 1.6 annealed both the glass and the slab's top, and r²SCAN+rVV10 then chose among several forms. For this record DFT relaxed all but the 39 held atoms of the slab's 105 (Si₃₁N₄₆H₂₈), in a periodic cell of 10.73 by 10.87 Å at 87° (1.16 nm²) that is 22.5 Å high. The cell's sides and the held atoms' places were set beforehand, with our DFT code, another plane-wave PAW code.", "dft": "Plane-wave PAW DFT in VASP 6.6.1, with a cutoff of 500 eV, the Γ point alone, Gaussian smearing of 0.01 eV and a dipole correction. Each gas is one molecule in a box, at the same cutoff. The PAW datasets are VASP's H_GW, N_GW_new, O_GW_new and Si, whose projectors are applied in real space on slabs. Structures were converged on r²SCAN+rVV10's own forces, to 0.03 eV/Å unless a doubt says otherwise, by our optimiser, in which a learned potential only chooses the next point. Each energy is then a single point from a fresh start, with its total moment held at a whole number. Where a closed shell on a slab had orbitals that polarise easily, or a narrow gap, a start with opposed moments was tried too, and a triplet if that won, if the gap was narrow or, in r²SCAN+rVV10, if one atom had filled and empty levels close together. A molecule with a small gap was tried at other total moments. Other methods began from r²SCAN+rVV10's moments, and on a slab kept an open shell's total. The lowest state is given, and that search can miss a lower one. The values in HSE06-D3(BJ), rev-vdW-DF2 and RPBE are such single points on r²SCAN+rVV10's structures, and not those methods' own minima or saddles. RPBE has no dispersion term, so can put a state that dispersion binds, as it does a large adsorbed molecule, far too high. Short launches in RPBE start each run, seed its spins, and print the charges of r²SCAN+rVV10's orbitals, which they then hold still. Their energies and forces, of which VASP can warn, aren't used. HSE06's exact exchange is on VASP's coarser grid (PRECFOCK = Fast), which by an estimate puts about 1% of such cases off by 0.02 to 0.05 eV, or over 10% of a small value.", "search": "Paths were searched with the potential PET-MAD (PET-MAD-S 1.6, learned from r²SCAN without spin), with D3(BJ) added. From 2 choices of reacting atoms it relaxed 204 poses with the bonds half made, tried to climb from 28 of them to saddles, and drove the bonds from 16 other starts, and found 19 paths, repeats included. 4 of the lowest paths were then tried in DFT. The record gives one that runs downhill from the gas if there is one, and otherwise the lowest, preferring those without side reactions. Each saddle has a negative curvature in DFT, and was followed down on both sides. A lower path, or another reaction altogether, may exist. Any barrier between the gas and the path's start wasn't searched for in DFT. Beside those counts, a second search from 40 new starts, with another learned potential, offered DFT no further path. The lowest product was also sought by a second search, from new starts.", "zero_point_terms": "They are harmonic, from the vibrations of 13 atoms at and around the reacting bonds, with all the others held. DFT's are from central differences of 0.03 Å, which soften the turning of an X–H, so that a free H₂'s or HF's reads up to about 200i cm⁻¹. "}, "known_errors": ["Where 17 saddles from the same search were set against experiments, mostly for small molecules on silicon and metals, r²SCAN+rVV10's energy from the gas was off by 0.38 eV on average (70% of their mean size), and too low in 16. Against seven measured activation energies of eliminations from silanes, halodisilanes and germanes in the gas, r²SCAN+rVV10 with zero-point terms was off by 0.18 eV on average (8%), and missed our mark on the changes between like reactions (0.28 eV off, or about 100% of their mean size). On those molecules ωB97M-V (7%) and CCSD(T) (5%) met our marks. The highest step of one atom's removal didn't predict the measured activation energies of eight whole etches of Si and SiO₂, and missed our mark. Three of those, all by halogens or their atoms, had a stage for which no path to a stable product was found, and the other five were off by 0.8 eV on average (about 80%). These checks, and any counts of repeated searches, are from calculations in our DFT code, another code. The quickest 26 of 28 steps that were searched afresh in both codes had the same sort of outcome, though in one a search found only a part of the path. Their r²SCAN+rVV10 barriers and other energies differed by a mean 0.018 eV (under 2%), and by at most 0.05 eV but for two reaction energies (0.13 and 0.28 eV), whose searches probably found different products. The other 2 weren't compared.", "In a random 44 steps with a whole barrier, a harder search from another seed moved that by a mean 0.04 eV (3%), and lowered no highest saddle by over 0.05 eV, but in two it found only a barrier 0.3 or 0.5 eV (5 or 48%) higher. Of eight with a partial or stray path, it lowered one by 1.05 eV (75% of those barriers' mean). Of 11 with no barrier, it gave a saddle in one. ", "Energies are electronic ones, extrapolated to no smearing, with no zero-point, thermal or entropy terms and no spin–orbit coupling. They hold for this slab and coverage, and the slab's size wasn't varied for this case."], "doubts": ["This is one patch of 1.2 nm² of one glass, whose sites differ from each other and from other patches'. Its top has tetrahedra that share an edge, which may be unusually reactive.", "Some of these results are doubtful; see the notes after them."], "reacting_bonds": {"mechanism_searched": "The reacting Si atom gains OH, and the N atom from which it parts gains H.", "site_and_mechanism": "directly", "bonds_to_form": ["Si62–O106", "N48–H107"], "bonds_to_break": ["O106–H107", "Si62–N48"]}, "outcome": "One saddle was found on the path.", "values": [{"quantity": "barrier", "definition": "The energy of the saddle less that of the adsorbed complex. The path itself starts 0.52 eV above the latter, and no barrier between those two was calculated.", "eV": {"r²SCAN+rVV10": 1.45, "HSE06-D3(BJ)": 1.57, "rev-vdW-DF2": 1.42, "RPBE": 1.56}, "agreement": "The slab's 3 methods with dispersion span 0.15 eV, or 10% of r²SCAN+rVV10's value.", "zero_point_term_to_add_eV": {"r²SCAN+rVV10": 0.0}}, {"quantity": "saddle's energy from the gas", "definition": "The energy of the saddle less that of the reactants apart. It's negative where the saddle lies below the gas's level.", "eV": {"r²SCAN+rVV10": 0.72, "HSE06-D3(BJ)": 0.89, "rev-vdW-DF2": 0.76, "RPBE": 1.37}, "agreement": "The slab's 3 methods with dispersion agree on the sign, and span 0.17 eV, or 24% of r²SCAN+rVV10's value. RPBE, without dispersion, has the same sign as r²SCAN+rVV10.", "zero_point_term_to_add_eV": {"r²SCAN+rVV10": 0.12}}, {"quantity": "reverse barrier", "definition": "The energy of the saddle less that of the path's end.", "eV": {"r²SCAN+rVV10": 2.73, "HSE06-D3(BJ)": 2.79, "rev-vdW-DF2": 2.47, "RPBE": 2.79}, "agreement": "The slab's 3 methods with dispersion span 0.32 eV, or 12% of r²SCAN+rVV10's value.", "zero_point_term_to_add_eV": {"r²SCAN+rVV10": -0.03}}, {"quantity": "adsorption energy", "definition": "The energy of the adsorbed complex less that of the reactants apart. It's negative where the gas binds, before it reacts. Only places near the reacting sites were searched.", "eV": {"r²SCAN+rVV10": -0.72, "HSE06-D3(BJ)": -0.68, "rev-vdW-DF2": -0.66, "RPBE": -0.19}, "agreement": "The slab's 3 methods with dispersion agree on the sign, and span 0.06 eV, or 8% of r²SCAN+rVV10's value. RPBE, without dispersion, has the same sign as r²SCAN+rVV10.", "zero_point_term_to_add_eV": {"r²SCAN+rVV10": 0.11}}, {"quantity": "reaction energy", "definition": "The energy of the path's end less that of the reactants apart. It's negative where the step releases energy. The product is the minimum in which this path ends, and may not be the lowest.", "eV": {"r²SCAN+rVV10": -2.01, "HSE06-D3(BJ)": -1.9, "rev-vdW-DF2": -1.71, "RPBE": -1.42}, "agreement": "The slab's 3 methods with dispersion agree on the sign, and span 0.30 eV, or 15% of r²SCAN+rVV10's value. RPBE, without dispersion, has the same sign as r²SCAN+rVV10.", "zero_point_term_to_add_eV": {"r²SCAN+rVV10": 0.15}}], "rate_constants": {"about": "log₁₀ of rates in s⁻¹ over one saddle at one site, by harmonic transition-state theory. Each takes its method's energies, and r²SCAN+rVV10's quantum vibrations of the atoms that the zero-point terms cover, with those under 50 cm⁻¹ raised to that. The spread is that of the methods with dispersion. It isn't the whole error, since tunnelling, other paths, anharmonic motion and the other atoms' entropy are left out. None is given where a barrier is too low for the theory, or from a molecule that the method binds by under 3kT. They haven't been checked against measurements, and aren't rates of growth or etching.", "tables": [{"of": "From the gas over the saddle. It's for a free site and an ideal gas at 1 Torr, and holds while adsorbed molecules mostly desorb again. None is given where they would mostly fill the site.", "rates": [{"celsius": 25, "log10_per_second": {"r²SCAN+rVV10": null, "HSE06-D3(BJ)": -15.0, "rev-vdW-DF2": -12.8, "RPBE": -23.1}}, {"celsius": 250, "log10_per_second": {"r²SCAN+rVV10": -6.4, "HSE06-D3(BJ)": -8.0, "rev-vdW-DF2": -6.8, "RPBE": -12.6}, "spread_in_decades": 1.6}, {"celsius": 600, "log10_per_second": {"r²SCAN+rVV10": -3.3, "HSE06-D3(BJ)": -4.3, "rev-vdW-DF2": -3.5, "RPBE": -7.0}, "spread_in_decades": 1.0}]}, {"of": "From the adsorbed complex over the saddle. The molecule can desorb instead, so this doesn't rank gases by how readily they react.", "rates": [{"celsius": 25, "log10_per_second": {"r²SCAN+rVV10": -12.5, "HSE06-D3(BJ)": -14.7, "rev-vdW-DF2": -12.1, "RPBE": -14.5}, "spread_in_decades": 2.6}, {"celsius": 250, "log10_per_second": {"r²SCAN+rVV10": -2.1, "HSE06-D3(BJ)": -3.3, "rev-vdW-DF2": -1.9, "RPBE": null}, "spread_in_decades": 1.4}, {"celsius": 600, "log10_per_second": {"r²SCAN+rVV10": 3.4, "HSE06-D3(BJ)": 2.6, "rev-vdW-DF2": 3.5, "RPBE": null}, "spread_in_decades": 0.9}]}, {"of": "Backwards from the path's end over the saddle.", "rates": [{"celsius": 25, "log10_per_second": {"r²SCAN+rVV10": -33.4, "HSE06-D3(BJ)": -34.3, "rev-vdW-DF2": -28.8, "RPBE": -34.3}, "spread_in_decades": 5.5}, {"celsius": 250, "log10_per_second": {"r²SCAN+rVV10": -13.6, "HSE06-D3(BJ)": -14.2, "rev-vdW-DF2": -11.1, "RPBE": -14.2}, "spread_in_decades": 3.1}, {"celsius": 600, "log10_per_second": {"r²SCAN+rVV10": -3.1, "HSE06-D3(BJ)": -3.5, "rev-vdW-DF2": -1.6, "RPBE": -3.5}, "spread_in_decades": 1.9}]}]}, "notes": ["A separate search over sites and conformers found no product of this equation alone that lies more than 0.05 eV below this path's."], "states": {"about": "All of these are r²SCAN+rVV10's, unless a key names another method. An atom's number is its place in the cell, and a bonded neighbour is any atom within about 1.3 times the sum of the covalent radii, which at a saddle can be a mere contact. Energies count from the surface before the step, with any arriving gas far away. An imaginary wavenumber is from DFT's curvature along a direction that the optimiser's model gave, so its size is roughly a lower limit. Stiff vibrations are the harmonic ones above 1300 cm⁻¹, of the atoms around the reacting bonds alone. A slab's gap and edges are those of the whole thin slab at its k-points, surface states and underside included, so they aren't the material's own. Where a molecule has no bound empty level, its LUMO is a state of its box. The dipole is the whole cell's, and is positive where its positive end is on top. Bader's charges are from VASP's smooth valence density, in basins that critic2 found, and in tests lay up to 0.23 e from those of our DFT code (about 6% of Si's, and 10% of H's). ", "in_order": [{"state": "the surface before the step", "is": "a minimum", "lengths_Å": {"Si62–N48": 1.85}, "stiff_vibrations_per_cm": [1531, 3521, 3556, 3645], "bonded_neighbours_Å": {"N48": "Si31 1.74, Si62 1.85, Si61 1.86", "Si62": "N68 1.71, N94 1.71, N56 1.81, N48 1.85"}, "bader_charges_e": {"N48": -2.25, "Si62": 3.07}, "gap_eV": {"r²SCAN+rVV10": 3.74, "HSE06-D3(BJ)": 4.34}, "band_edges_from_the_vacuum_eV": {"r²SCAN+rVV10": {"highest_filled": -4.52, "lowest_empty": -0.78}, "HSE06-D3(BJ)": {"highest_filled": -5.17, "lowest_empty": -0.83}}, "dipole_e_Å": 0.48}, {"state": "the arriving gas", "is": "a molecule of H₂O", "lengths_Å": {"O106–H107": 0.96}, "stiff_vibrations_per_cm": [1629, 3778, 3882], "bonded_neighbours_Å": {"O106": "H107 0.96, H108 0.96", "H107": "O106 0.96"}, "bader_charges_e": {"O106": -1.25, "H107": 0.62}, "homo_lumo_gap_eV": {"r²SCAN+rVV10": 7.19, "HSE06-D3(BJ)": 7.95}}, {"state": "the adsorbed complex", "is": "a minimum off the path, the lowest that was found with the gas whole, which may lie at another site", "energy_eV": -0.72, "lengths_Å": {"O106–H107": 0.97, "H108–N97": 2.02, "H107–N44": 2.12}, "stiff_vibrations_per_cm": [1545, 1677, 3416, 3536, 3565, 3630, 3651], "bonded_neighbours_Å": {"N44": "Si40 1.67, Si52 1.74, Si36 1.76", "N97": "H98 1.01, H99 1.02, Si63 1.74", "O106": "H107 0.97, H108 0.98", "H107": "O106 0.97", "H108": "O106 0.98"}, "bader_charges_e": {"N44": -2.31, "N97": -1.62, "O106": -1.33, "H107": 0.62, "H108": 0.66, "sum over the atoms from the gas": -0.06}, "gap_eV": {"r²SCAN+rVV10": 3.91, "HSE06-D3(BJ)": 4.62}, "dipole_e_Å": 0.25}, {"state": "the path's start", "is": "a minimum", "energy_eV": -0.2, "lengths_Å": {"Si62–O106": 3.82, "N48–H107": 4.1, "O106–H107": 0.98, "Si62–N48": 1.86}}, {"state": "the saddle", "is": "a saddle", "energy_eV": 0.72, "lengths_Å": {"Si62–O106": 2.1, "N48–H107": 2.39, "O106–H107": 0.97, "Si62–N48": 2.08}, "angles_deg": {"H107–O106–Si62": 107, "N48–Si62–O106": 77, "O106–H107–N48": 92, "Si62–N48–H107": 69}, "stiff_vibrations_per_cm": [1591, 1652, 2476, 3506, 3561, 3597, 3649], "bonded_neighbours_Å": {"N48": "Si31 1.74, Si61 1.81, Si62 2.08", "Si62": "N68 1.73, N94 1.77, N56 1.83, N48 2.08, O106 2.10", "O106": "H107 0.97, H108 1.04, Si62 2.10", "H107": "O106 0.97"}, "bader_charges_e": {"N48": -2.2, "Si62": 3.03, "O106": -1.36, "H107": 0.65, "sum over the atoms from the gas": -0.06}, "gap_eV": {"r²SCAN+rVV10": 3.8, "HSE06-D3(BJ)": 4.52}, "dipole_e_Å": 0.31}, {"state": "the path's end", "is": "a minimum", "energy_eV": -2.01, "lengths_Å": {"Si62–O106": 1.63, "N48–H107": 1.02, "O106–H107": 2.08, "Si62–N48": 3.39}, "stiff_vibrations_per_cm": [1571, 2885, 3451, 3488, 3510, 3596], "bonded_neighbours_Å": {"N48": "H107 1.02, Si31 1.72, Si61 1.75", "Si62": "O106 1.63, N94 1.72, N56 1.73, N68 1.73", "O106": "H108 1.01, Si62 1.63", "H107": "N48 1.02"}, "bader_charges_e": {"N48": -1.99, "Si62": 3.14, "O106": -1.53, "H107": 0.46, "sum over the atoms from the gas": -0.39}, "gap_eV": {"r²SCAN+rVV10": 4.03, "HSE06-D3(BJ)": 4.69}, "dipole_e_Å": 0.21}]}, "structures": {"about": "Positions in Å of the reacting groups and the atoms that hold them, with the vacuum along +z. The minima and saddles are r²SCAN+rVV10's. The slab is periodic in its plane, so two bonded atoms may be printed a cell apart.", "the path's start": "Si31 7.49 3.03 9.86; N48 7.74 2.50 11.50; N56 4.72 1.23 12.18; Si61 9.40 2.82 12.31; Si62 6.42 1.71 12.55; N68 7.23 0.23 12.86; N94 6.27 2.49 14.08; O106 6.06 5.32 13.74; H107 5.65 5.71 12.94; H108 6.97 5.15 13.44", "the saddle": "Si31 7.51 3.01 9.87; N48 7.84 2.43 11.48; N56 4.72 1.31 12.29; Si61 9.44 2.77 12.25; Si62 6.41 1.76 12.84; N68 7.26 0.25 12.84; N94 6.38 1.82 14.60; O106 6.52 3.81 13.26; H107 6.62 4.26 12.41; H108 7.49 3.79 13.63", "the path's end": "Si31 7.53 3.03 9.79; N48 8.08 2.51 11.34; N56 4.54 1.15 12.39; Si61 9.55 2.78 12.25; Si62 5.83 1.23 13.53; N68 7.17 0.28 12.95; N94 5.44 0.54 15.05; O106 6.24 2.79 13.78; H107 7.32 2.55 12.01; H108 7.23 2.96 13.94"}, "notes_on_the_results": {"doubts": ["The path's start lies 0.52 eV above the adsorbed complex. No path up to it was converged, so a higher saddle may lie there."]}, "run_times": ["search for the lowest product with the learned potential PET-MAD and D3(BJ) (108 atoms): 829 s on 16 vCPUs (AMD EPYC).", "search for the step's paths with the learned potential PET-MAD and D3(BJ) (108 atoms): 6,546 s on 16 vCPUs (AMD EPYC).", "starts for a second search with the learned potential PET-MAD and D3(BJ) (108 atoms): 338 s on 8 vCPUs (Intel Xeon).", "searches for saddles and their ends with a learned potential, and not DFT (108 atoms): 95 s on one shared H100.", "r²SCAN+rVV10 relaxation in VASP, with the learned potential PET-MAD choosing the steps, 9 runs (105 to 108 atoms): 145 to 500 s each on 32 vCPUs (AMD EPYC, Intel Xeon).", "r²SCAN+rVV10 single point in VASP, after a rough start in RPBE, 12 runs (105 to 108 atoms): 146 to 236 s each on 32 vCPUs (AMD EPYC, Intel Xeon).", "r²SCAN+rVV10 relaxation of a molecule in VASP, with the learned potential PET-MAD choosing the steps (3 atoms): 79 s on 8 vCPUs (AMD EPYC).", "r²SCAN+rVV10 single point of a molecule in VASP, after a rough start in RPBE (3 atoms): 91 s on 8 vCPUs (AMD EPYC).", "r²SCAN+rVV10 search for saddles and their ends in VASP, with the learned potential PET-MAD choosing the steps (108 atoms): 3,147 s on 32 vCPUs (Intel Xeon).", "first guesses at the step's saddles with the learned potential PET-MAD and D3(BJ) (108 atoms): 385 s on 16 vCPUs (AMD EPYC).", "relaxations with a learned potential, and not DFT (108 atoms): 40 s on one shared H100.", "checks of the proposed structures with the learned potential PET-MAD and D3(BJ) (108 atoms): 25 s on 8 vCPUs (AMD EPYC).", "rev-vdW-DF2 single point of a molecule in VASP, after a rough start in RPBE (3 atoms): 38 s on 8 vCPUs (Intel Xeon).", "RPBE single point of a molecule in VASP, after a rough start in RPBE (3 atoms): 19 s on 8 vCPUs (Intel Xeon).", "HSE06-D3(BJ) single point of a molecule in VASP, after a rough start in RPBE (3 atoms): 25 s on 8 vCPUs (Intel Xeon).", "rev-vdW-DF2 single point in VASP, after a rough start in RPBE, 4 runs (105 to 108 atoms): 112 to 176 s each on 16 vCPUs (AMD EPYC).", "RPBE single point in VASP, after a rough start in RPBE, 4 runs (105 to 108 atoms): 100 to 139 s each on 16 vCPUs (AMD EPYC, Intel Xeon).", "HSE06-D3(BJ) single point in VASP, after a rough start in RPBE, 4 runs (105 to 108 atoms): 144 to 184 s each on 32 vCPUs (AMD EPYC, Intel Xeon).", "r²SCAN+rVV10 force constants by finite differences in VASP, 4 runs (105 to 108 atoms): 2,285 to 3,587 s each on 32 vCPUs (AMD EPYC, Intel Xeon).", "r²SCAN+rVV10 force constants by finite differences in VASP (3 atoms): 425 s on 8 vCPUs (Intel Xeon)."]}